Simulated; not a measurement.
{"formula": "AgBF4", "space_group": "Pnma", "property": "electric field gradients and quadrupole couplings", "method": {"name": "r²SCAN", "program": "dft", "known_error": "In our tests on 74 crystals, 83 quadrupole couplings of various elements lay typically 10% from the measured ones, and within 25% four times in five, though small ones can be far off."}, "notes": ["The gradients are for atoms at rest. Vzz is the tensor's principal value of largest size. A coupling is the size of eQVzz/h, for the isotope's tabulated quadrupole moment Q (Stone, IAEA, INDC(NDS)-0833, 2021). A site's number counts its element's sites in the structure's order.", "The remaining notes are on the crystal's structure and ground state.", "r²SCAN puts Cu's and Ag's filled d levels too high, so such a compound's gap is typically 1 to 2 eV too narrow, and can close."], "caution": "Some of these results are doubtful; see the notes after them.", "structure": {"cell": {"a": 8.016, "b": 5.25, "c": 6.709}, "sites": [["Ag", "4c", 0.1791, 0.25, 0.1675], ["B", "4c", 0.0665, 0.25, 0.6847], ["F", "4c", 0.2008, 0.25, 0.5523], ["F", "4c", 0.4153, 0.25, 0.9164], ["F", "8d", 0.0768, 0.0321, 0.8076]], "relaxed_in": "r²SCAN", "starting_structure": "a measured one from the Crystallography Open Database"}, "values": {"sites": {"Ag": {"Vzz_1e21_V_per_m2": -2.05, "asymmetry": 0.63}, "B": {"Vzz_1e21_V_per_m2": -0.15, "asymmetry": 0.86, "Vzz_axis": "at 34° to its shortest bond (to F)", "isotope": "11B", "quadrupole_coupling_size_MHz": 0.148, "highest_NQR_line_MHz": 0.082}, "F1": {"Vzz_1e21_V_per_m2": 14.0, "asymmetry": 0.05}, "F2": {"Vzz_1e21_V_per_m2": 15.5, "asymmetry": 0.0}, "F3": {"Vzz_1e21_V_per_m2": 13.3, "asymmetry": 0.07}}}, "ground_state": {"method": "r²SCAN", "program": "dft", "energy_above_hull_meV_per_atom": 0, "magnetic_order": "none"}, "notes_on_the_results": {"notes": ["By Löwdin's projections, B's p orbital along the axis of Vzz holds 0.52 electrons, and the two across it 0.52 each on average. These counts move charge from anions to cations, so they compare only between sites with like neighbours, and to about 0.03 electron. In our tests an imbalance of under 0.2 electron followed the gradient poorly.", "Where the asymmetry is near 1, Vzz's sign and axis say little."]}, "run_times": {"this_property": ["r²SCAN single point with electric field gradients (24 atoms, 144 k-points): 6 s on 16 vCPUs (AMD EPYC).", "r²SCAN single point (24 atoms, 144 k-points): 9 s on 16 vCPUs (AMD EPYC).", "Together these used 4.0 vCPU-minutes."]}}